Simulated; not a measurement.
{"title": "The resistivity that dilute S adds to Al3Sc", "method": "Plane-wave PAW DFT in our DFT code, at 570 eV with a Fermi–Dirac smearing of 0.1 eV. In a small cell of 64 sites, r²SCAN relaxed each defect from one or more shaken starts with no symmetry, and the lowest end was searched for lower electronic and magnetic states in each functional but LAK, which is run without spin, and only where r²SCAN finds no moment. A moment that gains under 0.01 eV is dropped. That form, and up to two within 0.2 eV of it, were then relaxed with their symmetry held in a large cell of 216 sites at the crystal's own lattice, which chose between them. The resistivity is that of a lone defect in the infinite metal, to all orders in the large cell's self-consistent potential (on 3×3×3 k-points), and is averaged over its equivalent sites and orientations. One at.% is one defect for each 100 of the crystal's atoms. PBEsol, RPBE and LAK take the same structure, scaled to their own volume of the crystal. It's the cold, dilute limit, with no phonons, clusters or Kondo effect, and with no spin–orbit coupling unless that is named.", "our tests": "In our r²SCAN tests on about ten symmetric defects in six good metals, a denser mesh or a smearing of 0.04 eV changed the resistivity by at most 2%, and a cell of half the size by at most 4% (or 5% for one very weak scatterer). On 28 impurities' places, about twice as many fresh starts of the same kinds found nothing lower by more than about 0.01 eV, but other kinds of start often did. The functionals' spread is no bound on the error. Every guest between the sites also had a separate search, which began with it in a host atom's place. That found a lower form for about one in twelve, all in compounds, and their records give that form or tell of it. About half of all the guests between the sites also had a wider search in VASP, which led to a form lower than ours for about 4% of them, so some of the rest probably have one too. Where H, B, C, N, O, F, P, S, Cl or Ar stands for a host atom, it was also searched from farther off that site. That found a lower form or pair at about one site in five, as their records say. Other guests had that search only in a few roomy hosts. About 600 of the searched sites also had a wider search in VASP, which led to a still lower form or pair at about 4% of them, so some of the rest probably have one too.", "lab check": "This method passed its lab check on elemental metals. The main method differed from the measured residual resistivities of 67 solutes and vacancies, in 12 elemental metals, by 30% on average, where our limit for passing is 35%. The 6 vacancies were off by a factor of 1.6 on average (5 too high), and the 12 solutes in cobalt by a factor of 1.6 on average (11 too low). The worst was a magnetic solute, too low by a factor of 4.9 in r²SCAN, but within a quarter in three other functionals. The main method differed from 6 less certain values, among them Ru's only two, by a factor of 2.3 on average. We found no measurement for Rh, Ir or a compound.", "host": {"formula": "Al3Sc", "structure": "L12", "space group": "Pm-3m (221)", "a, b and c in r²SCAN, Å": [4.087, 4.087, 4.087]}, "defects": [{"defect": "S begun between the sites, with a host atom displaced", "the added resistivity in the dilute limit, in µΩ·cm per at.%, as a mean over directions": {"r²SCAN": 22.2, "PBEsol": 22.3, "RPBE": 24.1, "LAK": 22.7}, "the methods' range, as % of their mean": 8, "that resistivity from the small cell, in r²SCAN": {"relaxed": 22.7}, "the relaxed defect, in r²SCAN": {"nearest atoms' distances from it, Å (and those of their sites in the perfect crystal)": ["1 Al at 2.23 (0.89)", "4 Al at 2.52 (2.35)"], "largest move of a host atom, Å": 1.34, "swelling of the crystal at a fixed number of sites, Å³, from the stress": 22.5}, "search": {"starts": 4, "of which ended in this form": 2, "next lowest ends, in r²SCAN": [{"eV higher, in the small cell": 0.3, "nearest atoms": {"Al": 4, "Sc": 2}, "shortest distance, Å": 2.29}]}, "doubts": ["Some of these results are doubtful; see the notes after them."], "notes_on_the_results": {"doubts": ["A host atom has moved 1.34 Å from its site, so the name says only how the defect began, and the method is less reliable for it.", "Its r²SCAN energy of formation is about 0.3 eV lower than in the small cell, and so may not have converged."]}}, {"defect": "S bound to a vacancy on the Sc site", "the added resistivity in the dilute limit, in µΩ·cm per at.%, as a mean over directions": {"r²SCAN": 21.5, "PBEsol": 21.3, "RPBE": 21.9, "LAK": 21.5}, "the methods' range, as % of their mean": 3, "that resistivity from the small cell, in r²SCAN": {"relaxed": 21.5, "with the host's atoms left on their sites": 21.0}, "the relaxed defect, in r²SCAN": {"nearest atoms' distances from it, Å (and those of their sites in the perfect crystal)": ["4 Al at 2.35 (2.19)", "1 Sc at 2.80 (2.83)"], "largest move of a host atom, Å": 0.17, "distance from the site's middle, Å": 1.25, "swelling of the crystal at a fixed number of sites, Å³, from the stress": 6.6, "Bader charge, e": -2.08, "host atoms' median Bader charges, e": {"Sc": 1.26, "Al": -0.42}}, "search": {"starts": 2, "of which ended in this form": 2}}, {"defect": "S on the Al site", "the added resistivity in the dilute limit, in µΩ·cm per at.%, as a mean over directions": {"r²SCAN": 18.1, "PBEsol": 18.1, "RPBE": 19.5, "LAK": 18.4}, "the methods' range, as % of their mean": 8, "that resistivity from the small cell, in r²SCAN": {"relaxed": 18.1, "with the host's atoms left on their sites": 19.6}, "the relaxed defect, in r²SCAN": {"nearest atoms' distances from it, Å (and those of their sites in the perfect crystal)": ["4 Al at 2.65 (2.55)", "4 Sc at 2.81 (2.94)"], "largest move of a host atom, Å": 0.12, "distance from the site's middle, Å": 0.52, "swelling of the crystal at a fixed number of sites, Å³, from the stress": 2.0, "Bader charge, e": -1.68, "host atoms' median Bader charges, e": {"Sc": 1.26, "Al": -0.42}}, "search": {"starts": 2, "of which ended in this form": 2}}], "where it sits": {"about": "Each place's energy over the lowest one's, in eV, with any host atom that it replaces returned to the crystal. Vibrations are left out, and this doesn't say how much dissolves. The energies depend on the host's chemical potentials, and are given at the two outer bounds, where one of its own point defects costs nothing. A compound that forms a second phase first can stop an eV or more short of either. A functional is left out if those defects lack it, or if in it they would form by themselves. A place that is lowest at both bounds is lowest at any composition, and otherwise these don't settle it.", "at the bound that is rich in Al": {"begun between the sites, with a host atom displaced": {"r²SCAN": 1.73, "PBEsol": 1.87, "RPBE": 1.62}, "bound to a vacancy on the Sc site": {"r²SCAN": 0.0, "PBEsol": 0.0, "RPBE": 0.0}, "on the Al site": {"r²SCAN": 0.48, "PBEsol": 0.52, "RPBE": 0.41}}, "at the bound that is rich in Sc": {"begun between the sites, with a host atom displaced": {"r²SCAN": 2.12, "PBEsol": 2.19, "RPBE": 1.96}, "bound to a vacancy on the Sc site": {"r²SCAN": 2.98, "PBEsol": 2.86, "RPBE": 2.56}, "on the Al site": {"r²SCAN": 0.0, "PBEsol": 0.0, "RPBE": 0.0}}, "halfway between those": {"begun between the sites, with a host atom displaced": {"r²SCAN": 1.69, "PBEsol": 1.77, "RPBE": 1.59}, "bound to a vacancy on the Sc site": {"r²SCAN": 1.25, "PBEsol": 1.17, "RPBE": 1.08}, "on the Al site": {"r²SCAN": 0.0, "PBEsol": 0.0, "RPBE": 0.0}}}, "series": ["The resistivity of S between the sites in conductors for wiring", "The resistivity of foreign atoms between the sites of Al3Sc", "The resistivity of S in place of an atom in conductors for wiring", "The resistivity of foreign atoms on the Sc site of Al3Sc", "The resistivity of foreign atoms on the Al site of Al3Sc"], "structures, in r²SCAN": {"crystal": {"primitive vectors, Å": [[4.0871, 0.0, 0.0], [0.0, 4.0871, 0.0], [0.0, 0.0, 4.0871]], "atoms, Å": ["Sc 0 0 0", "Al 0 2.0435 2.0435", "Al 2.0435 0 2.0435", "Al 2.0435 2.0435 0"], "supercell, in primitive vectors": [[3, 0, 3], [0, 3, 3], [-3, 0, 3]]}, "S begun between the sites, with a host atom displaced": {"place in the crystal, Å": [2.044, 3.199, 2.044], "nearest atoms, from there": ["S 0 0 0", "Al 0 2.228 0", "Al 2.157 -1.313 0", "Al -2.157 -1.313 0", "Al 0 -1.313 -2.157", "Al 0 -1.313 2.157", "Sc 1.948 0.911 -1.948", "Sc 1.948 0.911 1.948", "Sc -1.948 0.911 1.948", "Sc -1.948 0.911 -1.948", "Al 0 -3.247 0", "Al 2.367 3.038 0", "Al 0 3.038 2.367", "Al -2.367 3.038 0", "Al 0 3.038 -2.367", "Al 4.095 0.857 0", "Al 0 0.857 4.095", "Al 0 0.857 -4.095", "Al -4.095 0.857 0", "Sc 2.055 -3.237 -2.055", "Sc -2.055 -3.237 -2.055", "Sc -2.055 -3.237 2.055", "Sc 2.055 -3.237 2.055"]}, "S bound to a vacancy on the Sc site": {"place in the crystal, Å": [0.0, 0.0, 0.0], "nearest atoms, from there": ["S 0 1.253 0", "Al -2 -1.968 0", "Al 0 -1.968 -2", "Al 0 -1.968 2", "Al 2 -1.968 0", "Al 2.054 -0.026 2.054", "Al 2.054 -0.026 -2.054", "Al -2.054 -0.026 -2.054", "Al -2.054 -0.026 2.054", "Al 0 2.023 2.216", "Al 2.216 2.023 0", "Al 0 2.023 -2.216", "Al -2.216 2.023 0", "Sc 0 4.055 0", "Sc 0 -4.068 0", "Sc 4.125 -0.016 0", "Sc 0 -0.016 4.125", "Sc 0 -0.016 -4.125", "Sc -4.125 -0.016 0", "Al -2.034 -4.065 2.034", "Al 2.034 -4.065 -2.034", "Al 2.034 -4.065 2.034", "Al -2.034 -4.065 -2.034", "Al -2.048 4.073 -2.048", "Al 2.048 4.073 -2.048", "Al 2.048 4.073 2.048", "Al -2.048 4.073 2.048"]}, "S on the Al site": {"place in the crystal, Å": [0.0, 2.044, 2.044], "nearest atoms, from there": ["S 0.518 0 0", "Sc 0.001 -1.956 -1.956", "Sc 0.001 -1.956 1.956", "Sc 0.001 1.956 1.956", "Sc 0.001 1.956 -1.956", "Al -2.119 0 2.054", "Al -2.119 -2.054 0", "Al -2.119 0 -2.054", "Al -2.119 2.054 0", "Al 2.159 -2.079 0", "Al 2.159 0 -2.079", "Al 2.159 0 2.079", "Al 2.159 2.079 0", "Al -0.006 0 4.055", "Al -0.006 0 -4.055", "Al -0.006 4.055 0", "Al -0.006 -4.055 0", "Al 4.125 0 0", "Al -4.14 0 0"]}}, "run_times": ["r²SCAN relaxation of the perfect crystal in our DFT code (4 atoms): 6 s on 8 vCPUs (AMD EPYC).", "r²SCAN relaxations from several starts, without symmetry, in our DFT code, 3 runs (64 to 65 atoms): 301 to 995 s each on 16 vCPUs (AMD EPYC, Intel Xeon, Intel Xeon 6975P-C).", "r²SCAN search for lower electronic states in our DFT code, 3 runs (64 to 65 atoms): 137 to 331 s each on 16 vCPUs (AMD EPYC, Intel Xeon).", "PBEsol stresses of the perfect crystal, for its volume, in our DFT code (4 atoms): 9 s on 8 vCPUs (AMD EPYC).", "PBEsol search for lower electronic states in our DFT code, 3 runs (64 to 65 atoms): 96 to 177 s each on 16 vCPUs (Intel Xeon, Intel Xeon 6975P-C).", "RPBE stresses of the perfect crystal, for its volume, in our DFT code (4 atoms): 8 s on 8 vCPUs (AMD EPYC).", "RPBE search for lower electronic states in our DFT code, 3 runs (64 to 65 atoms): 63 to 116 s each on 16 vCPUs (AMD EPYC, AMD EPYC 9R45, Intel Xeon 6975P-C).", "r²SCAN relaxation in our DFT code, 3 runs (216 to 217 atoms): 145 to 265 s each on 16 vCPUs (AMD EPYC, Intel Xeon, Intel Xeon 6975P-C).", "r²SCAN residual resistivity in our DFT code, 8 runs (64 to 217 atoms): 34 to 490 s each on 16 vCPUs (AMD EPYC, AMD EPYC 9R45, Intel Xeon 6975P-C).", "PBEsol residual resistivity in our DFT code, 3 runs (216 to 217 atoms): 157 to 381 s each on 16 vCPUs (AMD EPYC, Intel Xeon, Intel Xeon 6975P-C).", "RPBE residual resistivity in our DFT code, 3 runs (216 to 217 atoms): 169 to 387 s each on 16 vCPUs (AMD EPYC, Intel Xeon 6975P-C).", "LAK stresses of the perfect crystal, for its volume, in our DFT code (4 atoms): 9 s on 8 vCPUs (AMD EPYC).", "LAK residual resistivity in our DFT code, 3 runs (216 to 217 atoms): 403 to 520 s each on 16 vCPUs (Intel Xeon, Intel Xeon 6975P-C).", "r²SCAN single point on the perfect supercell in our DFT code, 2 runs (64 to 216 atoms): 6 to 13 s each on 16 vCPUs (AMD EPYC).", "PBEsol single point on the perfect supercell in our DFT code (216 atoms): 13 s on 16 vCPUs (AMD EPYC).", "RPBE single point on the perfect supercell in our DFT code (216 atoms): 12 s on 16 vCPUs (AMD EPYC).", "r²SCAN stresses of the perfect crystal, for its volume, in our DFT code (4 atoms): 10 s on 8 vCPUs (AMD EPYC)."]}